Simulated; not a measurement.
{"formula": "Zr6ZnGa2", "space_group": "P-62m", "property": "orbital make-up of the electronic states", "method": {"name": "r²SCAN, with Löwdin's projections of the states", "program": "our DFT code", "known_error": "In our tests on 61 crystals, our DFT code and VASP agreed within 0.05 eV on a centre and 1 point on a share nine times in ten, but another choice of orbitals often changes a share by 10 to 60% of itself, and typically moves a centre by 0.1 eV, or by 0.3 for an early metal's d and 0.7 for a metal's p."}, "notes": ["Our DFT code projects the states on free atoms' orbitals, made orthogonal by Löwdin's method, and our own script averages over energy, so counts and shares are approximate.", "A shell's centre is the mean energy of the middle 80% of its filled states, over all its element's atoms, and its marks are the means around their 10% and 90% points. Its count includes its share of the bonds, so a formally empty shell has one too.", "In our tests against measurement (in arXiv:1505.05245 and arXiv:2007.11150), r²SCAN put the d states of Zn and Cd 1.6 to 3.2 eV too high.", "Energies are from the Fermi level, and states are counted down to −17 eV. A shell may have gaps between its marks, so its centre is a mean and needn't be a level. Weight in a distant band can pull a mark far out, and the centre too.", "Densities of states are of both spins, and are converged to about 5%, except beside narrow peaks and in dips. Those at the Fermi level are averaged over about 0.1 eV, so beside a steep edge they take in its tail.", "The rest of the states lies in shells that aren't named, such as most elements' outer s, or in no orbital, as between the atoms. Most metals' empty p shells aren't projected on, so their neighbours' counts and shares take in part of that weight."], "caution": "The crystal's structure or ground state is in some doubt; see the notes after the results.", "values": {"filled_shells": {"Zr 4d": {"electrons_per_atom": 3.1, "centre_eV": -1.21, "lower_mark_eV": -4.0, "upper_mark_eV": -0.2}, "Zn 3d": {"electrons_per_atom": 9.9, "centre_eV": -7.13, "lower_mark_eV": -7.2, "upper_mark_eV": -7.1}, "Ga 4s": {"electrons_per_atom": 1.2, "centre_eV": -6.32, "lower_mark_eV": -7.3, "upper_mark_eV": -3.7}, "Ga 4p": {"electrons_per_atom": 2.5, "centre_eV": -1.82, "lower_mark_eV": -3.6, "upper_mark_eV": -0.4}}, "states_at_the_fermi_level_per_eV_per_atom": 1.07, "mean_states_per_eV_per_atom_in_ranges_from_the_fermi_level": {"−1.5 to 0 eV": 1.21, "−0.3 to 0 eV": 1.45, "0 to 0.3 eV": 0.74, "0 to 1.5 eV": 0.69}, "shares_at_the_fermi_level_percent": {"Zr 4d": 78, "Ga 4p": 8, "the rest": 13}, "states_at_the_fermi_level_per_eV_per_atom_of_its_element": {"Zr 4d": 1.26, "Zn 3d": 0.031, "Ga 4s": 0.016, "Ga 4p": 0.38}}, "structure": {"cell": {"a": 7.612, "c": 3.683}, "sites": [["Zr", "3f", 0.4029, 0, 0], ["Zr", "3g", 0.7348, 0, 0.5], ["Zn", "1a", 0, 0, 0], ["Ga", "2d", "1/3", "2/3", 0.5]], "relaxed_in": "r²SCAN", "starting_structure": "a calculated one from the Alexandria database"}, "ground_state": {"method": "r²SCAN", "program": "our DFT code", "energy_above_hull_meV_per_atom": 54, "magnetic_order": "antiferromagnetic"}, "notes_on_the_results": {"notes": ["Within 1.5 eV of the Fermi level the density of states, per eV and atom and averaged over about 0.1 eV, is highest (1.63) at −0.35 eV. It stays above half of that from −1.68 to +0.08 eV, which reaches beyond those 1.5 eV. Within 1.5 eV of the Fermi level it is lowest (0.33) at +1.05 eV.", "The remaining notes are on the crystal's structure and ground state.", "DFT often gives a metal weak moments that the real one lacks, so this one's may not be real."]}, "run_times": {"this_property": ["Our DFT code, r²SCAN single point with density of states (18 atoms, 180 k-points, 900-point k-mesh for the density of states, spin-polarised): 3.0 min on 16 vCPUs (AMD EPYC)."]}}